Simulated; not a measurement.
{"step": "CH2OH* → CH2* + OH*", "face": "HfSi(210)", "about": "Part of a network of reactions for the thermal atomic layer deposition of HfSi on itself. The slab was cut from the crystal at rev-vdW-DF2's lattice (a = 6.878, b = 3.778, c = 5.234 Å), and is 6.0 Å thick, with its lowest 42% of atoms held and Si outermost. In rev-vdW-DF2 it had the lowest surface energy of 39 endings of 9 low-index faces that aren't polar, each in its smallest cell, at chemical potentials midway between those of the film's equilibria with its two neighbouring solids. In rev-vdW-DF2's tests of this slab with Cl, CO and an adatom, a finer k-mesh than the energies' moved an energy of adsorption by up to 0.004 eV (0.2%), a wider cell (where the site was the same) by 0.009 eV (0.5%), and more held layers by 0.07 eV (4.1%), where the percentages are of those energies' mean size.", "method": "Plane-wave PAW DFT in our DFT code. rev-vdW-DF2 made the structures and vibrations, from starts that learned potentials proposed, and r²SCAN+rVV10, optB88-vdW and RPBE are single points on those structures. optB88-vdW is close kin to rev-vdW-DF2, so their agreement shows little, and RPBE has no dispersion, so it binds large fragments too weakly. A star marks what is adsorbed. Each fragment is alone in its cell on a clean face, where a film that grows is crowded and rough. Energies are electronic, with no zero-point energy unless they say so. The slab is Hf24Si24, with its lowest 20 atoms held, in a cell of 1.07 nm² by 22.5 Å, with a dipole correction. Its k-mesh is 2×2 shifted for structures and 3×3 for energies, which are extrapolated from a Gaussian smearing of 0.2 eV. Each energy had a search for lower electronic states. rev-vdW-DF2's also tested for a magnet, and the other methods have spin only where it found one. Wavenumbers are with the slab held still, so by the reduced mass the stretch of a bond to one of its atoms is too low, by up to about half where that atom is much the lighter. Reactants and products are each at their lowest found, and apart, from runs that aren't among those timed here. Atoms count as bonded within 1.22 times the sum of their covalent radii plus 0.1 Å, and hollows of different stacking aren't told apart.", "search": "The learned potential PET-MAD began 18 scans and 40 guesses with the bonds half made, and refined the lowest, which it also tried at 24 other places. Another learned potential climbed from 32 copies of the lowest tops. DFT tried 3 of the lowest paths, and a lower one may exist. Moves between sites and conformers are taken to be faster than the step. One calculator jumped between all these structures, which is the likely cause of any warning on its trajectory's energy.", "known_errors": ["Against 15 barriers of small molecules on Ru, Rh, Ir and NiAl, derived from measurements (three are those of functionals that match molecular beams, one of them RPBE), the mean absolute error was 0.41 eV (46% of the mean size) in rev-vdW-DF2, 0.50 (55%) in r²SCAN+rVV10, 0.35 (39%) in optB88-vdW and 0.16 (18%) in RPBE. On average rev-vdW-DF2 put the 7 from the gas 0.56 eV (77%) too low, the 5 splittings on the surface 0.29 eV (31%) too low and the 3 recombinations 0.28 eV (22%) too high. In rev-vdW-DF2, 29 differences between them of over 0.2 eV (0.87 on average) were 58% off, and 86% had the right sign. So rev-vdW-DF2 missed our pass mark (0.2 eV and 25%, with differences under 50% off and 85% right in sign). RPBE met it. Trends between faces are barely tested. No measured case had a halogen, a precursor or a large ligand, or was on Mo or a silicide.", "A random 162 steps were searched again on PET-MAD alone, about three times as hard and from another seed. In rev-vdW-DF2 its top was over 0.1 eV lower (about 14% of a typical barrier) in 24, and that much higher in 11. Only 10 of the lower ones were converged saddles that lead to the products, and those were at most 0.5 eV lower.", "As a test of the program alone, VASP made r²SCAN+rVV10 single points on the same structures for 1099 steps of smaller fragments without spin. Its barriers differed from our DFT code's by a mean 0.004 eV (0.6% of their mean size), and by at most 0.03."], "outcome": "The top is a saddle that was converged on DFT's forces, with a negative curvature along its mode. DFT relaxations from its two sides gave the structures before and after it. Those could stop at 0.05 eV/Å, so either may be a shelf and no true minimum.", "top_above_the_reactants_eV": {"rev-vdW-DF2": 0.37, "r²SCAN+rVV10": 0.46, "optB88-vdW": 0.32, "RPBE": 0.48, "range": "0.16 eV, 39% of their mean size (0.14 eV without RPBE)"}, "reaction_energy_eV": {"rev-vdW-DF2": -1.66, "r²SCAN+rVV10": -1.73, "optB88-vdW": -1.7, "RPBE": -1.57, "range": "0.16 eV, 10% of their mean size (0.07 eV without RPBE)", "signs": "agree"}, "rates": {"about": "By transition-state theory, at kT/h over the highest in free energy of the top and the two sides, with no tunnelling, diffusion or count of equivalent paths. Where two fragments meet, a constant is per site, and is to be multiplied by both coverages. The adsorbate's atoms vibrate harmonically on a rigid slab, with imaginary modes and those under 50 cm⁻¹ raised to that, which understates the entropy of what is loosely bound.", "°C": [200, 300, 400], "forward": {"rev-vdW-DF2_zero_point_change_to_the_top_eV": -0.11, "rev-vdW-DF2_prefactor_over_the_top_at_300_°C_per_s": "1.2e+13", "log10_rate_constant_per_s": {"rev-vdW-DF2": [10.2, 10.8, 11.2], "r²SCAN+rVV10": [9.3, 10.0, 10.5], "optB88-vdW": [10.7, 11.2, 11.5], "RPBE": [9.0, 9.8, 10.3], "range": [1.7, 1.4, 1.2], "range_without_RPBE": [1.4, 1.2, 1.0]}}, "backward": {"rev-vdW-DF2_zero_point_change_to_the_top_eV": 0.06, "rev-vdW-DF2_prefactor_over_the_top_at_300_°C_per_s": "2.5e+12", "log10_rate_constant_per_s": {"rev-vdW-DF2": [-9.9, -6.0, -3.3], "r²SCAN+rVV10": [-11.5, -7.4, -4.5], "optB88-vdW": [-9.7, -5.9, -3.2], "RPBE": [-10.1, -6.2, -3.4], "range": [1.8, 1.5, 1.3], "range_without_RPBE": [1.8, 1.5, 1.3]}}}, "in_rev-vdW-DF2": {"apart": {"CH2OH*": "C to 1 Si; O to 1 Hf", "CH2*": "C to 2 Hf and 1 Si", "OH*": "O to 1 Hf"}, "along_the_path": {"before": {"eV_against_the_top_on_the_structures_mesh": -0.29, "parting_C1–O4_Å": 1.5, "bonded": "C to 2 Hf; O to 1 Hf"}, "top": {"eV_against_the_top_on_the_structures_mesh": 0.0, "parting_C1–O4_Å": 1.93, "bonded": "C to 2 Hf; O to 1 Hf"}, "after": {"eV_against_the_top_on_the_structures_mesh": -1.44, "parting_C1–O4_Å": 3.33, "bonded": "C to 2 Hf and 1 Si; H to 1 Hf; O to 1 Hf"}}, "at_the_top": {"bonds_to_the_slab_Å": {"C1–Hf(s)": [2.31, 2.79], "O4–Hf(s)": [2.05]}, "own_bonds_Å": {"C1–H2": 1.1, "C1–H3": 1.1, "O4–H5": 0.97}, "bader_charge_e": -0.79, "bader_charges_e": {"C1": -0.35, "H2": 0.04, "H3": 0.01, "O4": -1.06, "H5": 0.56}, "work_function_eV": {"clean": 4.4, "with_it": 4.18}, "d_band_centre_of_the_bonded_atoms_when_clean_eV": 1.42, "largest_move_of_a_slab_atom_Å": 0.28, "wavenumbers_cm-1": "408i 119 135 166 377 421 500 573 732 864 1040 1316 2944 3035 3664", "structure_Å": "C1 0.00 0.00 1.37; H2 0.61 0.55 2.10; H3 -0.43 -0.90 1.82; O4 -1.59 1.00 1.82; H5 -2.13 0.40 2.35; Hf(s) 0.92 0.05 -0.75; Hf(s) -1.91 1.32 -0.18"}}, "run_times": ["a search for a fragment's poses with the learned potential PET-MAD (53 atoms): 195 s on 16 vCPUs (Intel Xeon).", "a search for a step's saddles with the learned potential PET-MAD (53 atoms): 477 s on 16 vCPUs (Intel Xeon).", "rev-vdW-DF2 search for a saddle and its ends in our DFT code, with the learned potential PET-MAD choosing the steps (53 atoms): 545 s on 16 vCPUs (AMD EPYC).", "rev-vdW-DF2 relaxation of a slab in our DFT code (48 atoms): 69 s on 16 vCPUs (Intel Xeon).", "rev-vdW-DF2 single point on a slab in our DFT code, with a search for lower electronic states, 3 runs (48 to 53 atoms): 25 to 248 s each on 16 vCPUs (AMD EPYC, Intel Xeon).", "r²SCAN+rVV10 single point on a slab in our DFT code, with a search for lower electronic states, 2 runs (48 to 53 atoms): 90 to 154 s each on 16 vCPUs (AMD EPYC).", "optB88-vdW single point on a slab in our DFT code, with a search for lower electronic states, 2 runs (48 to 53 atoms): 50 to 52 s each on 16 vCPUs (AMD EPYC).", "RPBE single point on a slab in our DFT code, with a search for lower electronic states, 2 runs (48 to 53 atoms): 24 to 110 s each on 16 vCPUs (AMD EPYC, Intel Xeon).", "searches for saddles and their ends with a learned potential, and not DFT (53 atoms): 16 s on one shared H100.", "rev-vdW-DF2 force constants of an adsorbate by finite differences in our DFT code (53 atoms): 739 s on 16 vCPUs (Intel Xeon)."]}